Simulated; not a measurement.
{"formula": "CrFe5Rh6", "space_group": "Immm", "property": "relaxed structure and formation energy", "method": {"name": "r²SCAN", "program": "dft", "known_error": "On magnetic metals in our tests, it missed measured formation enthalpies by 0.08 eV per atom and volumes by 2% on average. Its competing phases and elements may have used any of our builds. Put on one zero, their energies agreed within 0.13 meV per atom in nine of ten, but about one magnetic run in fifty ended in another state."}, "notes": ["A learned potential took the relaxation's first steps, and DFT finished it. No distortion of lower symmetry was looked for, except any that an order of spins or orbitals brings, so the crystal may be unstable against one.", "The hull is built from a list of measured and predicted phases of these elements, in the same method. Most of those were relaxed by a learned potential and then loosely by DFT, which in a few left the potential's cell as it was.", "In our tests the cohesive energies of 22 transition metals missed by 0.4 eV per atom on average, and a compound carries its elements' errors in proportion.", "The states at the Fermi level are averaged over about 0.1 eV.", "A label such as Fe1 counts that element's sites, in the structure's order.", "The formation energy is relative to antiferromagnetic bcc Cr, ferromagnetic bcc Fe and fcc Rh.", "Our list of phases has no other structure of this formula, so none was compared.", "r²SCAN puts the magnetic metals Cr, Fe and Co too low in energy beside many of their compounds, so one that has been made can seem unstable, most of all where that element is among its competing phases. In our tests, the formation energies of CoSb, Co₂P, Zr₂Co, HfCo₂, FeGe, FeSi and Cr₃Si lay about 0.1 to 0.2 eV per atom above measured ones, but those of Pt's alloys with Cr or Fe (CrPt₃, FePt, FePt₃ and Fe₃Pt) lay about as far below.", "The calculation leaves out spin–orbit coupling, which is strong on Rh, and can change or remove the moments, and with them the order and any gap.", "r²SCAN can give a metal moments that are too large, or that the real one lacks, and can choose the wrong order."], "caution": "Some of these results are doubtful; see the notes after them.", "values": {"formation_energy_eV_per_atom": -0.206, "energy_above_hull_meV_per_atom": 15, "cohesive_energy_eV_per_atom": 5.16, "band_gap_eV": 0.0, "states_at_fermi_level_per_eV_per_atom": 0.49, "unenhanced_sommerfeld_coefficient_mJ_per_K2_per_mol_of_atoms": 1.16, "density_g_per_cm3": 9.72, "volume_Å3_per_atom": 13.51, "magnetic_order": "ferrimagnetic", "kind_of_order_is_decided_in_this_method": true, "net_moment_μB_per_formula_unit": 18.55, "dimensions_of_bonding": 3, "is_polar": false, "nearest_neighbours_Å": {"Fe–Rh": 2.54, "Cr–Rh": 2.66}, "neighbours": {"Cr": "8 Rh at 2.66 Å and 6 Fe (4 at 2.91 and 2 at 3.04 Å)", "Fe1": "8 Rh (4 at 2.54 and 4 at 2.61 Å), 4 Fe at 3.01 Å and 2 Cr at 3.04 Å", "Fe2": "8 Rh (2 at 2.56, 4 at 2.57 and 2 at 2.58 Å) and 6 Fe (2 at 3.01, 2 at 3.02 and 2 at 3.05 Å)", "Fe3": "8 Rh (2 at 2.58, 2 at 2.62 and 4 at 2.63 Å), 2 Cr at 2.91 Å and 4 Fe (2 at 3.02 and 2 at 3.05 Å)", "Rh1": "6 Fe (2 at 2.54 and 4 at 2.58 Å), 2 Cr at 2.66 Å and 5 Rh (1 at 2.85 and 4 at 3.01 Å)", "Rh2": "7 Fe at 2.56 to 2.63 Å, 1 Cr at 2.66 Å and 6 Rh at 2.92 to 3.14 Å"}, "lowest_mixture_of_other_formulas": [{"formula": "FeRh", "space_group": "Pm-3m", "share_of_atoms": 0.833, "formation_energy_eV_per_atom": -0.235, "structure_is_from": "the Materials Project"}, {"formula": "CrRh", "space_group": "P4/mmm", "share_of_atoms": 0.167, "formation_energy_eV_per_atom": -0.15, "structure_is_by_analogy": true}], "energy_above_that_mixture_meV_per_atom": 15}, "structure": {"cell": {"a": 4.213, "b": 6.089, "c": 12.635}, "sites": [["Cr", "2a", 0, 0, 0], ["Fe", "2d", 0.5, 0, 0.5], ["Fe", "4i", 0, 0, 0.33], ["Fe", "4j", 0.5, 0, 0.1589], ["Rh", "4h", 0, 0.2341, 0.5], ["Rh", "8l", 0, 0.2574, 0.17]], "relaxed_in": "r²SCAN", "before_relaxation": {"source": "a calculated one from the Alexandria database", "space_group": "Immm", "cell": {"a": 3.826, "b": 7.224, "c": 11.509}, "sites": [["Cr", "2a", 0, 0, 0], ["Fe", "2d", 0.5, 0, 0.5], ["Fe", "4i", 0, 0, 0.3378], ["Fe", "4j", 0.5, 0, 0.1665], ["Rh", "4h", 0, 0.2558, 0.5], ["Rh", "8l", 0, 0.2464, 0.166]]}}, "notes_on_the_results": {"notes": ["The crystal's relaxation moved far from the starting structure.", "Against the structure on which the magnetic orders were first compared, the lowest one's relaxation strains the crystal by up to 1.5% and shifts atoms by up to 0.08 Å."]}, "run_times": {"relaxation_and_ground_state": ["The learned potential PET-OMat, first guess at the structure, which DFT may not use (12 atoms): 9 s on 4 vCPUs (Intel Xeon).", "r²SCAN single point, 30 runs (12 atoms, spin-polarised): from 14 s (72 k-points) to 40 s (192 k-points, light settings) on 4 vCPUs, summing to 15 min.", "r²SCAN single point, 22 runs (spin-polarised): from 11 s (24 atoms, 96 k-points, light settings) to 90 s (24 atoms, 120 k-points, light settings) on 16 vCPUs, summing to 9.9 min.", "r²SCAN relaxation, 5 runs (spin-polarised): from 16 s (12 atoms, 240 k-points, 4 steps) to 40 s (24 atoms, 120 k-points, 7 steps) on 16 vCPUs, summing to 2.7 min.", "r²SCAN single point with band energies (12 atoms, 540 k-points, bands at 210 k-points, spin-polarised): 31 s on 16 vCPUs (AMD EPYC).", "Together these used 4.5 vCPU-hours."]}}